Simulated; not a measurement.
{"formula": "CaSc2Zr3N6", "space_group": "C2/m", "property": "band gap", "method": {"name": "HSE06, without phonons or spin–orbit coupling", "program": "dft", "known_error": "In our tests HSE06 closed several narrow gaps, of up to 0.3 eV, and an optical one of 0.75 eV. A zero can also be false where the real crystal has a lower symmetry."}, "notes": ["The calculation keeps the crystal's symmetry, so it could miss a gap that needs orbitals or charges to order, or atoms to pair."], "structure": {"cell": {"a": 14.182, "b": 3.243, "c": 6.532, "beta": 103.45}, "sites": [["Ca", "2a", 0, 0, 0], ["Sc", "4i", 0.3323, 0, 0.6651], ["Zr", "2c", 0, 0, 0.5], ["Zr", "4i", 0.3331, 0, 0.1673], ["N", "4i", 0.1671, 0, 0.5837], ["N", "4i", 0.1732, 0, 0.0854], ["N", "4i", 0.499, 0, 0.2687]], "relaxed_in": "r²SCAN", "starting_structure": "a calculated one from the Alexandria database"}, "values": {"band_gap_eV": 0.0}, "ground_state": {"method": "r²SCAN", "program": "dft", "energy_above_hull_meV_per_atom": 28, "band_gap_eV": 0.0, "magnetic_order": "none"}, "run_times": {"this_property": ["HSE06 single point with band energies (12 atoms, 108 k-points, bands at 12 k-points): 25 s on 16 vCPUs (AMD EPYC)."]}}